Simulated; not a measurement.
{"formula": "CaBi4O9", "space_group": "P2/c", "property": "dielectric response", "method": {"name": "r²SCAN perturbation theory, at 0 K", "program": "dft", "known_error": "In our tests of r²SCAN on salts of Pb or Bi, without spin–orbit coupling, the static permittivity was typically 17% from the measured one and up to 68% (12 crystals), and no electronic permittivity under 10 was compared with a measurement."}, "notes": ["The indices and the reflectance, at normal incidence, hold well below the gap and above the vibrations, and the polarisability is by Clausius and Mossotti's relation. A single permittivity is a mean over directions, and the single index and the reflectance follow from the mean electronic permittivity. The principal indices are listed lowest first, and the birefringence is their spread.", "Tensors have x along a and y in the plane of a and b, and a Born tensor is that of the atom at its site's listed position, with a row for each direction of the field. An element's sites are numbered in the structure's order.", "The listed frequencies are harmonic, at Γ and transverse, with each degenerate set given once. Stability away from Γ wasn't calculated.", "The remaining notes are on the crystal's structure and ground state.", "The gap in r²SCAN is typically 20 to 30% too narrow, by our tests."], "caution": "Some of these results are doubtful; see the notes after them.", "values": {"static_permittivity": 25.5, "electronic_permittivity": 5.87, "ionic_permittivity": 19.6, "refractive_index": 2.42, "principal_refractive_indices": [2.376, 2.404, 2.487], "birefringence": 0.111, "reflectance_below_the_gap": 0.173, "electronic_polarisability_Å3_per_formula_unit": 30.4, "static_permittivity_tensor": [[20.9, 0, 0.4], [0, 30.3, 0], [0.4, 0, 25.2]], "electronic_permittivity_tensor": [[5.68, 0, -0.14], [0, 5.78, 0], [-0.14, 0, 6.15]], "born_charges_e": [{"site": "Ca", "mean": 2.56, "tensor": [[2.69, 0, 0.03], [0, 2.45, 0], [-0.04, 0, 2.53]]}, {"site": "Bi1", "mean": 4.9, "tensor": [[5.5, -0.55, 0], [-0.16, 4.39, 0.22], [0.22, 0.06, 4.81]]}, {"site": "Bi2", "mean": 4.62, "tensor": [[3.76, 0.2, -0.05], [0.34, 5.0, 0.37], [-0.32, 0.1, 5.1]]}, {"site": "O1", "mean": -2.48, "tensor": [[-2.37, 0, -0.41], [0, -2.11, 0], [-0.71, 0, -2.97]]}, {"site": "O2", "mean": -2.58, "tensor": [[-2.3, -0.5, -0.82], [-0.6, -2.19, 0.45], [-0.88, 0.19, -3.27]]}, {"site": "O3", "mean": -2.19, "tensor": [[-1.86, -0.2, 0.43], [-0.42, -2.65, 1.01], [0.3, 0.71, -2.08]]}, {"site": "O4", "mean": -2.35, "tensor": [[-2.71, 0.26, 0.49], [-0.05, -2.37, 0.24], [0.81, 0.05, -1.98]]}, {"site": "O5", "mean": -2.43, "tensor": [[-2.56, 0.15, 0.14], [-0.15, -2.35, 0.59], [0.25, 0.69, -2.37]]}], "infrared_active_frequencies_cm-1": [56, 68, 74, 83, 88, 114, 118, 122, 127, 141, 149, 167, 180, 188, 198, 203, 217, 233, 248, 271, 289, 312, 316, 327, 351, 364, 378, 398, 410, 415, 428, 465, 504, 517, 535, 567, 575, 605, 618], "permittivity_that_each_adds": [0.58, 3.08, 0.93, 1.1, 1.32, 0.59, 2.67, 0.16, 0.02, 0.05, 0.49, 0.05, 0.03, 0.29, 0.2, 0.27, 0.08, 1.14, 0.77, 0.3, 1.04, 1.39, 0.87, 0.2, 0.05, 0.19, 0.08, 0.2, 0.13, 0.0, 0.63, 0.08, 0.41, 0.09, 0.0, 0.0, 0.06, 0.05, 0.02], "other_optical_frequencies_cm-1": [61, 61, 75, 77, 85, 87, 88, 99, 124, 144, 147, 154, 154, 169, 178, 200, 203, 214, 231, 239, 239, 261, 300, 312, 314, 333, 351, 364, 392, 405, 415, 429, 436, 455, 457, 519, 523, 577, 580, 607, 611, 624], "highest_polar_longitudinal_frequency_cm-1": 631}, "structure": {"cell": {"a": 8.248, "b": 5.712, "c": 11.406, "beta": 129.98}, "sites": [["Ca", "2e", 0, 0.2399, 0.25], ["Bi", "4g", 0.202, 0.2992, 0.0497], ["Bi", "4g", 0.3882, 0.2491, 0.8541], ["O", "2f", 0.5, 0.4274, 0.25], ["O", "4g", 0.1062, 0.4219, 0.6372], ["O", "4g", 0.1792, 0.0747, 0.1744], ["O", "4g", 0.2694, 0.047, 0.9523], ["O", "4g", 0.2896, 0.4846, 0.4449]], "relaxed_in": "r²SCAN", "starting_structure": "a calculated one from the Materials Project"}, "ground_state": {"method": "r²SCAN", "program": "dft", "energy_above_hull_meV_per_atom": 26, "magnetic_order": "none"}, "notes_on_the_results": {"notes": ["The k-mesh may be coarse for the vibrations. It wasn't refined further, since a small error in their forces would change the static permittivity by under 4%.", "Of the 19.6 that the ions add to the mean permittivity, 3.08 comes from the vibration at 68 cm⁻¹ (kinetic energy 91% Bi) and 2.67 from that at 118 cm⁻¹ (82% O and 14% Bi). The lowest vibration that adds 0.1 or more is at 56 cm⁻¹ (91% Bi), and adds 0.58. The polar vibrations' mean frequency, weighted by what each adds and taken over inverse squares, is 106 cm⁻¹.", "The lowest optical vibration's kinetic energy is 91% Bi, and the highest one's 97% O.", "With so narrow a gap the electronic permittivity can be far off.", "The structure's symmetry forbids piezoelectricity."]}, "run_times": {"this_property": ["r²SCAN DFPT Γ-point phonons, permittivity and Born charges with their ground state (28 atoms, 48 k-points, further k-points of its own for the field's response): 8 s on one H100 GPU."]}}